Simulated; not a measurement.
{"formula": "SnSb4Te7", "space_group": "P2_1/m", "property": "Mössbauer parameters", "of": {"nucleus": "119Sn"}, "method": {"name": "r²SCAN+rVV10", "program": "dft", "known_error": "In our tests its isomer shifts missed 27 measured ones by 0.12 mm/s on average, and its splittings were typically a quarter off, and too large for tin(II)."}, "notes": ["The parameters are for atoms at rest. Velocities are for the γ ray of 23.87 keV. The splitting has the sign of eQVzz, for the excited level's tabulated quadrupole moment Q of −132 mb (Stone, IAEA, INDC(NDS)-0833, 2021).", "The isomer shift is against CaSnO₃ or SnO₂, from the density at the nucleus by a straight line that is fitted to the measured shifts of 27 sites. How well it ranks similar crystals hasn't been tested.", "Spin–orbit coupling is left out, which can move the gradients at and beside Sn, Sb and Te. In our tests it moved some heavy elements' by next to nothing, and Bi's in Bi₂Se₃ by over half.", "The remaining notes are on the crystal's structure and ground state.", "The ground state's band edges weren't searched for again with spin–orbit coupling, so its gap with that may be too wide. The ground state's two gaps alone don't show whether spin–orbit coupling has inverted the bands.", "Without spin–orbit coupling, a narrow gap in r²SCAN+rVV10 of a compound of Sb, Te, Hg or Tl can be too wide as well as too narrow.", "With spin–orbit coupling a gap in r²SCAN+rVV10 is usually too narrow, unless the bands are inverted, so it needn't be nearer the real one than the gap without."], "caution": "The crystal's structure or ground state is in some doubt; see the notes after the results.", "values": {"sites": {"Sn": {"isomer_shift_mm_per_s": 3.33, "quadrupole_splitting_mm_per_s": 0.68, "Vzz_1e21_V_per_m2": -8.22, "asymmetry": 0.01, "Vzz_axis": "at 46° to its shortest bond (to Te)"}}}, "structure": {"cell": {"a": 11.469, "b": 4.255, "c": 17.214, "beta": 103.36}, "sites": [["Sn", "2e", 0.1396, 0.25, 0.2842], ["Sb", "2e", 0.4169, 0.25, 0.8856], ["Sb", "2e", 0.5302, 0.25, 0.6116], ["Sb", "2e", 0.848, 0.25, 0.0289], ["Sb", "2e", 0.8424, 0.25, 0.4716], ["Te", "2e", -0.0066, 0.25, 0.8899], ["Te", "2e", 0.0507, 0.25, 0.6159], ["Te", "2e", 0.2891, 0.25, 0.448], ["Te", "2e", 0.3647, 0.25, 0.0377], ["Te", "2e", 0.6024, 0.25, 0.3299], ["Te", "2e", 0.7017, 0.25, 0.7605], ["Te", "2e", 0.7605, 0.25, 0.1759]], "relaxed_in": "r²SCAN+rVV10", "starting_structure": "a guess, made by putting other elements into another crystal's structure, and relaxing or resizing it with learned potentials"}, "ground_state": {"method": "r²SCAN+rVV10", "program": "dft", "energy_above_hull_meV_per_atom": 35, "magnetic_order": "none"}, "notes_on_the_results": {"notes": ["By Löwdin's projections, Sn's valence shell holds 1.87 s and 1.99 p electrons, of which the p orbital along the axis of Vzz holds 0.75 electrons, and the two across it 0.62 each on average. These counts move charge from anions to cations, so they compare only between sites with like neighbours, and to about 0.03 electron. In our tests an imbalance of under 0.2 electron followed the gradient poorly. In a few test crystals an s electron was worth about +3.6 mm/s of shift, and a p electron −0.4.", "The remaining notes are on the crystal's structure and ground state.", "Another structure of this formula, one built by analogy with a form of GeSb₄Te₇, in space group P-3m1, lies 35 meV per atom below the crystal."]}, "run_times": {"this_property": ["r²SCAN+rVV10 single point with electric field gradients (24 atoms, 60 k-points): 25 s on 16 vCPUs (Intel Xeon).", "r²SCAN+rVV10 single point (24 atoms, 60 k-points): 61 s on 16 vCPUs (Intel Xeon).", "Together these used 23 vCPU-minutes."]}}